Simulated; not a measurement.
{"formula": "LaPt2Si2", "space_group": "P4/nmm", "property": "surface energy and work function", "of": {"face": "(1 0 1)", "termination": "half a plane of La, with PtSi at 0.99 Å beneath it as cut"}, "method": {"name": "r²SCAN on a slab", "program": "dft", "known_error": "In our r²SCAN tests, work functions were 0.2 eV too low on average and up to 0.7 (37 faces of 16 crystals), and five elements' mean surface energies within 21% of measurement; compounds' are untested."}, "notes": ["The surface stress is rough: in our test on one face of a metal, it went from 0.8 to 1.9 N/m with the mesh and the thickness.", "The cut leaves half of one plane on each side, and a face that ends in a whole plane can have very different values.", "The cut breaks 17.3 La–Pt (3.28 to 3.32 Å), 17.3 La–Si (3.22 to 3.30 Å), 8.6 Pt–Si (2.46 to 2.50 Å) and 4.3 Pt–Pt (3.05 Å) bonds per nm², for the two new faces together.", "The slab is bare and stoichiometric. A learned potential (PET-OMat) chose its cut and starting positions, from which r²SCAN relaxed it. A reconstruction may have been missed, and no other thickness was tried.", "The values leave out spin–orbit coupling."], "values": {"surface_energy_J_per_m2": 1.42, "work_function_eV": 2.79, "tensile_surface_stress_averaged_over_directions_N_per_m": 1.6, "outer_atoms_move_out_from_slab_middle_A": {"La": {"least": -0.33, "greatest": -0.21}}}, "structure": {"origin_choice": 2, "cell": {"a": 4.311, "c": 9.848}, "sites": [["La", "2c", 0.25, 0.25, 0.2565], ["Pt", "2a", 0.75, 0.25, 0], ["Pt", "2c", 0.25, 0.25, 0.6198], ["Si", "2b", 0.75, 0.25, 0.5], ["Si", "2c", 0.25, 0.25, 0.8718]], "relaxed_in": "r²SCAN", "starting_structure": "a calculated one from the Materials Project", "slab": {"atoms": 60, "thickness_A": 11.8, "surface_cell": {"a": 8.62, "b": 10.75, "gamma": 90.0}}}, "ground_state": {"method": "r²SCAN", "program": "dft", "energy_above_hull_meV_per_atom": 0, "magnetic_order": "none"}, "notes_on_the_results": {"notes": ["Another cut of this face gives 1.45 J/m², as the mean of its two sides.", "Another cut of this face gives 1.4 J/m²."]}, "run_times": {"this_property": ["The learned potential PET-OMat, first guess at the structure, which DFT may not use (10 atoms): 7 s on 4 vCPUs (AMD EPYC).", "The learned potential PET-OMat, screening and relaxations of candidate slabs, 4 runs (at most 112 atoms): from 37 s (1 face) to 3.1 min (13 faces) on 16 vCPUs, summing to 5.6 min.", "r²SCAN relaxation in a fixed cell, 6 runs (cell with vacuum): from 20 s (20 atoms, 81 k-points, 4 steps) to 2.2 min (60 atoms, 20 k-points, 5 steps) on 16 vCPUs (AMD EPYC), summing to 6.5 min.", "r²SCAN single point, 9 runs: from 9 s (10 atoms, 1,183 k-points) to 2.1 min (60 atoms, 42 k-points, cell with vacuum) on 16 vCPUs (AMD EPYC), summing to 6.6 min.", "r²SCAN single point, 2 runs (10 atoms): 47 s (1,248 k-points) and 87 s (1,326 k-points) on 4 vCPUs (Intel Xeon).", "Together these used 5.1 vCPU-hours.", "These runs were for 6 cuts of its faces together."]}}